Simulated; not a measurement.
{"step": "AlClF* → AlCl* + F*", "face": "RuAl(100)", "about": "Part of a network of reactions for the thermal atomic layer deposition of RuAl on itself. The slab was cut from the crystal at rev-vdW-DF2's lattice (a = 2.993 Å), and is 8.8 Å thick, with its lowest 57% of atoms held and Al outermost. In rev-vdW-DF2 it had the lowest surface energy of 8 endings of 5 low-index faces that aren't polar, each in its smallest cell, at chemical potentials midway between those of the film's equilibria with its two neighbouring solids. In rev-vdW-DF2's tests of this slab with Cl, CO and an adatom, a finer k-mesh than the energies' moved an energy of adsorption by up to 0.02 eV (0.9%), a wider cell (where the site was the same) by 0.02 eV (0.9%), and more held layers by 0.02 eV (1.2%), where the percentages are of those energies' mean size.", "method": "Plane-wave PAW DFT in our DFT code. rev-vdW-DF2 made the structures and vibrations, from starts that learned potentials proposed, and r²SCAN+rVV10, optB88-vdW and RPBE are single points on those structures. optB88-vdW is close kin to rev-vdW-DF2, so their agreement shows little, and RPBE has no dispersion, so it binds large fragments too weakly. A star marks what is adsorbed. Each fragment is alone in its cell on a clean face, where a film that grows is crowded and rough. Energies are electronic, with no zero-point energy unless they say so. The slab is Al48Ru36, with its lowest 48 atoms held, in a cell of 1.07 nm² by 25 Å, with a dipole correction. Its k-mesh is 2×2 shifted for structures and 3×3 for energies, which are extrapolated from a Gaussian smearing of 0.2 eV. Each energy had a search for lower electronic states. rev-vdW-DF2's also tested for a magnet, and the other methods have spin only where it found one. Wavenumbers are with the slab held still, so by the reduced mass the stretch of a bond to one of its atoms is too low, by up to about half where that atom is much the lighter. Reactants and products are each at their lowest found, and apart, from runs that aren't among those timed here. Atoms count as bonded within 1.22 times the sum of their covalent radii plus 0.1 Å, and hollows of different stacking aren't told apart.", "search": "The learned potential PET-MAD began 18 scans and 40 guesses with the bonds half made, and refined the lowest, which it also tried at 24 other places. Another learned potential climbed from 32 copies of the lowest tops. DFT tried 2 of the lowest paths, and a lower one may exist. Moves between sites and conformers are taken to be faster than the step. One calculator jumped between all these structures, which is the likely cause of any warning on its trajectory's energy.", "known_errors": ["Against 15 barriers of small molecules on Ru, Rh, Ir and NiAl, derived from measurements (three are those of functionals that match molecular beams, one of them RPBE), the mean absolute error was 0.41 eV (46% of the mean size) in rev-vdW-DF2, 0.50 (55%) in r²SCAN+rVV10, 0.35 (39%) in optB88-vdW and 0.16 (18%) in RPBE. On average rev-vdW-DF2 put the 7 from the gas 0.56 eV (77%) too low, the 5 splittings on the surface 0.29 eV (31%) too low and the 3 recombinations 0.28 eV (22%) too high. In rev-vdW-DF2, 29 differences between them of over 0.2 eV (0.87 on average) were 58% off, and 86% had the right sign. So rev-vdW-DF2 missed our pass mark (0.2 eV and 25%, with differences under 50% off and 85% right in sign). RPBE met it. Trends between faces are barely tested. No measured case had a halogen, a precursor or a large ligand, or was on Mo or a silicide.", "In all 26 whole reactions that were checked against tabulated enthalpies (of metal halides, carbonyls and RuO₄), all four methods put the way from the gaseous precursor to the film too far uphill, by a mean 1.6 to 1.9 eV a molecule (47% to 57% of the mean size). Their spread doesn't show this error, and how it's shared among the steps is unknown.", "A random 162 steps were searched again on PET-MAD alone, about three times as hard and from another seed. In rev-vdW-DF2 its top was over 0.1 eV lower (about 14% of a typical barrier) in 24, and that much higher in 11. Only 10 of the lower ones were converged saddles that lead to the products, and those were at most 0.5 eV lower.", "As a test of the program alone, VASP made r²SCAN+rVV10 single points on the same structures for 1099 steps of smaller fragments without spin. Its barriers differed from our DFT code's by a mean 0.004 eV (0.6% of their mean size), and by at most 0.03."], "outcome": "The top is a saddle that was converged on DFT's forces, with a negative curvature along its mode. DFT relaxations from its two sides gave the structures before and after it. Those could stop at 0.05 eV/Å, so either may be a shelf and no true minimum.", "top_above_the_reactants_eV": {"rev-vdW-DF2": 0.63, "r²SCAN+rVV10": 0.85, "optB88-vdW": 0.59, "RPBE": 0.56, "range": "0.29 eV, 44% of their mean size (0.26 eV without RPBE)"}, "reaction_energy_eV": {"rev-vdW-DF2": 0.38, "r²SCAN+rVV10": 0.56, "optB88-vdW": 0.36, "RPBE": 0.22, "range": "0.34 eV, 89% of their mean size (0.20 eV without RPBE)", "signs": "agree"}, "rates": {"about": "By transition-state theory, at kT/h over the highest in free energy of the top and the two sides, with no tunnelling, diffusion or count of equivalent paths. Where two fragments meet, a constant is per site, and is to be multiplied by both coverages. The adsorbate's atoms vibrate harmonically on a rigid slab, with imaginary modes and those under 50 cm⁻¹ raised to that, which understates the entropy of what is loosely bound.", "°C": [200, 300, 400], "forward": {"rev-vdW-DF2_zero_point_change_to_the_top_eV": -0.02, "rev-vdW-DF2_prefactor_over_the_top_at_300_°C_per_s": "9.9e+12", "log10_rate_constant_per_s": {"rev-vdW-DF2": [6.5, 7.6, 8.5], "r²SCAN+rVV10": [4.2, 5.7, 6.8], "optB88-vdW": [6.9, 8.0, 8.8], "RPBE": [7.2, 8.3, 9.0], "range": [3.0, 2.6, 2.2], "range_without_RPBE": [2.7, 2.3, 2.0]}}, "backward": {"rev-vdW-DF2_zero_point_change_to_the_top_eV": -0.01, "rev-vdW-DF2_prefactor_over_the_top_at_300_°C_per_s": "3.0e+12", "log10_rate_constant_per_s": {"rev-vdW-DF2": [9.9, 10.3, 10.7], "r²SCAN+rVV10": [9.5, 10.0, 10.4], "optB88-vdW": [10.2, 10.6, 10.9], "RPBE": [9.0, 9.6, 10.0], "range": [1.2, 1.0, 0.9], "range_without_RPBE": [0.7, 0.6, 0.5]}}}, "in_rev-vdW-DF2": {"apart": {"AlClF*": "Al to 2 Al; Cl to 1 Al; F to 1 Al", "AlCl*": "Al to 2 Al; Cl to 1 Al", "F*": "F to 1 Al"}, "along_the_path": {"before": {"eV_against_the_top_on_the_structures_mesh": -0.49, "parting_Al1–F3_Å": 1.88, "bonded": "Al to 2 Al; Cl to 1 Al; F to 1 Al"}, "top": {"eV_against_the_top_on_the_structures_mesh": 0.0, "parting_Al1–F3_Å": 3.52, "bonded": "Al to 1 Al; Cl to 1 Al; F to 1 Al"}, "after": {"eV_against_the_top_on_the_structures_mesh": -0.14, "parting_Al1–F3_Å": 4.52, "bonded": "Al to 2 Al; Cl to 1 Al; F to 1 Al"}}, "at_the_top": {"bonds_to_the_slab_Å": {"Al1–Al(s)": [2.65], "Cl2–Al(s)": [2.43], "F3–Al(s)": [1.71]}, "own_bonds_Å": {"Al1–Cl2": 2.35}, "bader_charge_e": -1.38, "bader_charges_e": {"Al1": 0.47, "Cl2": -0.92, "F3": -0.93}, "work_function_eV": {"clean": 3.36, "with_it": 4.02}, "largest_move_of_a_slab_atom_Å": 0.24, "wavenumbers_cm-1": "60i 66 78 106 111 145 168 299 528", "structure_Å": "Al1 0.00 0.00 2.49; Cl2 -1.73 1.60 2.55; F3 2.53 2.38 1.95; Al(s) 0.95 -0.11 0.02; Al(s) -1.59 1.57 0.12; Al(s) 2.56 2.38 0.24"}}, "run_times": ["a search for a fragment's poses with the learned potential PET-MAD (87 atoms): 327 s on 16 vCPUs (AMD EPYC).", "a search for a step's saddles with the learned potential PET-MAD (87 atoms): 2,027 s on 16 vCPUs (Intel Xeon).", "rev-vdW-DF2 search for a saddle and its ends in our DFT code, with the learned potential PET-MAD choosing the steps, 2 runs (87 atoms): 239 to 300 s each on 16 vCPUs (AMD EPYC).", "rev-vdW-DF2 relaxation of a slab in our DFT code (84 atoms): 28 s on 16 vCPUs (AMD EPYC).", "rev-vdW-DF2 single point on a slab in our DFT code, with a search for lower electronic states, 3 runs (84 to 87 atoms): 19 to 202 s each on 16 vCPUs (AMD EPYC).", "r²SCAN+rVV10 single point on a slab in our DFT code, with a search for lower electronic states, 2 runs (84 to 87 atoms): 89 to 108 s each on 16 vCPUs (AMD EPYC).", "optB88-vdW single point on a slab in our DFT code, with a search for lower electronic states, 2 runs (84 to 87 atoms): 39 to 42 s each on 16 vCPUs (AMD EPYC).", "RPBE single point on a slab in our DFT code, with a search for lower electronic states, 2 runs (84 to 87 atoms): 21 to 69 s each on 16 vCPUs (AMD EPYC, Intel Xeon).", "searches for saddles and their ends with a learned potential, and not DFT (87 atoms): 15 s on one shared H100.", "rev-vdW-DF2 force constants of an adsorbate by finite differences in our DFT code (87 atoms): 200 s on 16 vCPUs (AMD EPYC)."]}